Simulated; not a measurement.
{"formula": "Sr2ZnBiP", "space_group": "P2_1/m", "property": "surface energy and band edges", "of": {"face": "(0 0 1)", "termination": "Sr, with Bi at 0.82 Å beneath it as cut"}, "method": {"name": "r²SCAN+rVV10 on a slab, with HSE06 for the band edges that are marked so", "program": "dft", "known_error": "In our tests on ten faces, ionisation energies were on average 0.4 eV off in HSE06 and 0.8 in r²SCAN, and up to 1.1 and 1.7 too low (MgO), and seven faces' affinities 0.3 and 0.4 eV off on average, and up to 0.9 and 1.2; the surface energy is untested."}, "notes": ["The cut breaks 11.8 Sr–Bi (3.54 Å) bonds per nm², for the two new faces together.", "The slab is bare and stoichiometric. A learned potential (PET-OMat) chose its cut and starting positions, from which r²SCAN+rVV10 relaxed it, with its middle held. A reconstruction may have been missed.", "The remaining notes are on the crystal's structure and ground state.", "Without spin–orbit coupling, the gap in r²SCAN+rVV10 of a compound of Pb, Bi or Po can be far wider than the real one, as it is in PbTe and Bi₂Te₃.", "With spin–orbit coupling a gap in r²SCAN+rVV10 is usually too narrow, so it needn't be nearer the real one than the gap without."], "structure": {"cell": {"a": 7.585, "b": 4.484, "c": 9.378, "beta": 106.74}, "sites": [["Sr", "2e", 0.1946, 0.25, 0.3932], ["Sr", "2e", 0.2259, 0.25, 0.9733], ["Zn", "2e", 0.5191, 0.25, 0.74], ["Bi", "2e", 0.6938, 0.25, 0.3014], ["P", "2e", 0.8286, 0.25, 0.8235]], "relaxed_in": "r²SCAN+rVV10", "starting_structure": "a calculated one from the Alexandria database", "slab": {"atoms": 30, "thickness_A": 26.9, "surface_cell": {"a": 4.48, "b": 7.58, "gamma": 90.0}}}, "values": {"surface_energy_J_per_m2": 0.63, "ionisation_energy_eV": 2.33, "electron_affinity_eV": 1.77, "ionisation_energy_hse06_eV": 2.4, "electron_affinity_hse06_eV": 1.56, "gap_at_face_eV": 0.57, "tensile_surface_stress_averaged_over_directions_N_per_m": -0.1, "outer_atoms_move_out_from_slab_middle_A": {"Sr": -0.23}}, "ground_state": {"method": "r²SCAN+rVV10", "program": "dft", "energy_above_hull_meV_per_atom": 3, "magnetic_order": "none"}, "notes_on_the_results": {"notes": ["The values leave out spin–orbit coupling, which takes the crystal's gap from 0.57 to 0.43 eV, and can move both band edges."]}, "run_times": {"this_property": ["The learned potential PET-OMat, first guess at the structure, which DFT may not use (10 atoms): 10 s on 4 vCPUs (AMD EPYC).", "The learned potential PET-OMat, screening and relaxations of candidate slabs, 3 runs (at most 128 atoms): from 22 s (1 face) to 4.2 min (15 faces) on 16 vCPUs, summing to 5.4 min.", "r²SCAN+rVV10 relaxation in a fixed cell, 6 runs (15 k-points, cell with vacuum): from 18 s to 53 s (both of those: 20 atoms, 5 steps) on 16 vCPUs, summing to 3.1 min.", "r²SCAN+rVV10 single point, 7 runs: from 4 s (10 atoms, 126 k-points) to 25 s (30 atoms, 28 k-points, cell with vacuum) on 16 vCPUs (AMD EPYC), summing to 1.7 min.", "r²SCAN+rVV10 single point, 5 runs: from 16 s (10 atoms, 105 k-points) to 26 s (20 atoms, 8 k-points, cell with vacuum) on 4 vCPUs (AMD EPYC), summing to 1.7 min.", "r²SCAN+rVV10 single point with band energies, 3 runs (30 atoms, cell with vacuum): from 37 s (28 k-points, bands at 26 k-points) to 39 s (21 k-points, bands at 21 k-points) on 16 vCPUs (AMD EPYC), summing to 1.9 min.", "r²SCAN+rVV10 single point with band energies, 2 runs (10 atoms, bands at 1 k-point): 12 s (50 k-points) and 12 s (72 k-points) on 4 vCPUs (AMD EPYC).", "HSE06 single point with band energies (10 atoms, 50 k-points, bands at 1 k-point): 20 s on 16 vCPUs (AMD EPYC).", "HSE06 single point, 3 runs (20 atoms, cell with vacuum): from 30 s (8 k-points) to 45 s (12 k-points) on 16 vCPUs (AMD EPYC), summing to 1.9 min.", "Together these used 4.0 vCPU-hours.", "These runs were for 3 cuts of its faces together."]}}